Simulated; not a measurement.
{"formula": "Pd(IO3)2", "space_group": "Pbca", "property": "point defect", "of": {"defect": "O vacancy", "site": ["O", "8c", 0.1849, -0.0138, 0.4495]}, "method": {"name": "r²SCAN+rVV10 supercell at one k-point, searched from several starting structures in PBEsol, corrected for its size, and set against HSE06's band edges", "program": "VASP 6.6.1, with our DFT code for the band edges and the permittivity, and pydefect 0.10.1 for the correction", "known_error": "Seven anion vacancies' levels were 0.6 eV from measured ones on average; formation energies were 0.5 eV off for Schottky and Frenkel pairs, nearly all in halides, and a like calculation of neutral oxygen vacancies was 0.8 eV off."}, "notes": ["Charges from +2 to −2 were calculated, in a supercell of 144 atoms whose images lie 11.9 Å apart. There, at one mean-value k-point, away from Γ, VASP relaxed 13 defect structures with PBEsol, and then, with r²SCAN+rVV10, the best at each charge that the defect held. A relaxation stops, often at its first step in the second functional, once it is predicted to gain under 4 meV more in the first or 8 meV in the second, and that gain is counted. One that runs out of steps may have up to 50 meV left. The size correction (after Kumagai and Oba) uses a static permittivity of 8.5 to 9.7 by axis. Of three sites it is on the one that is lowest at a charge of +2, by 0.27 and 0.35 eV in PBEsol. Its other charges were started only there, and on another site its levels may differ.", "In such a compound of Pd, HSE06's gap may be too wide as well as too narrow, and the levels' depths err with it. The edges' error also passes into the formation energies of charged states, and of those with a shallow or localised carrier.", "The remaining notes are on the crystal's structure and ground state.", "In our tests on compounds of Rh, Ir, Pd, Pt or Au with oxygen or a halogen, the gap in r²SCAN+rVV10 was typically 30 to 50% narrower than HSE06's, which may itself be too wide."], "caution": "Some of these results are doubtful; see the notes after them.", "values": {"host_band_gap_eV": 2.85, "stable_charges": [0, -1], "transition_levels": [{"charges": "0/-1", "above_valence_band_eV": 2.04, "below_conduction_band_eV": 0.81}], "formation_energy_with_fermi_level_at_valence_band_top_eV": {"0": 0.92, "-1": 2.96}, "formation_energy_with_fermi_level_in_mid_gap_eV": 0.92, "growth_for_these_energies": {"chemical_potentials_from_elements_at_0_K_eV": {"O": -0.32}, "in_equilibrium_with": ["the phases into which the crystal would decompose, in its place", "solid I₂O₅ from the Materials Project", "solid PdO from the Materials Project", "solid Pd₂O₃ from OQMD"]}, "unpaired_electrons": {"0": 0, "-1": 1}, "capture_of_a_carrier": {"charge_before": -1, "captures": "hole", "zero_phonon_line_eV": 2.04, "relaxation_energy_eV": 0.41, "mean_phonon_energy_meV": 57, "huang_rhys_factor": 7.1, "classical_barrier_to_nonradiative_capture_eV": 1.65, "emission_peak_if_radiative_eV": 1.63, "emission_width_at_300_K_eV": 0.4}}, "structure": {"cell": {"a": 5.858, "b": 5.947, "c": 14.876}, "sites": [["Pd", "4a", 0, 0, 0], ["I", "8c", 0.0355, 0.076, 0.3482], ["O", "8c", 0.1178, 0.6764, 0.6054], ["O", "8c", 0.1849, -0.0138, 0.4495], ["O", "8c", 0.2429, 0.7216, 0.2853]], "relaxed_in": "r²SCAN+rVV10", "starting_structure": "a measured one from the Crystallography Open Database"}, "ground_state": {"method": "r²SCAN+rVV10", "program": "our DFT code", "energy_above_hull_meV_per_atom": 7, "magnetic_order": "none"}, "notes_on_the_results": {"notes": ["Aligned by the mean electrostatic potential, HSE06's valence-band top lies 0.93 eV below r²SCAN+rVV10's, and its conduction-band bottom 0.60 eV above r²SCAN+rVV10's, whose gap is 1.33 eV with the supercell's settings. These values leave out spin–orbit coupling, which narrows the ground state's gap by 0.04 eV. Unless it is said below, a deep level stays put while those edges move, so its depth changes by that edge's shift.", "At a charge of 0, its nearest I (at first 1.82 Å away) moves about 0.55 Å inwards, and its nearest Pd (at first 2.00 Å away) moves about 0.3 Å inwards. At a charge of −1, with one unpaired electron and 66% of the atoms' spin on one Pd, its nearest I (at first 1.82 Å away) moves about 0.45 Å inwards, and its nearest Pd (at first 2.00 Å away) moves about 0.4 Å inwards.", "By these energies the crystal can't form from I₂ and O₂ at 1000 K and 1 bar (−1.06 eV for I and −1.10 eV for O), so, of the growths that its competing phases allow, the one that needs the least of those gases is taken, whether or not it is the best. These energies put the crystal 7 meV per atom above its competing phases of other formulas, which is within the functional's error, so it is taken as level with them, which narrows the chemical potentials' range or fixes them.", "At a charge of −1 the defect can capture a hole from the valence-band top, which frees 2.04 eV. The atoms then move, by 2.4 amu^½ Å in mass-weighted distance, and give 0.41 eV to phonons, so the emission peaks at 1.63 eV. Of that relaxation, 0.12 eV is the correction for the cell's size, mostly for the ions' polarisation beyond it. The motion and its forces are only those within the cell. By the forces that set off that motion, the phonons' mean energy is 57 meV, and so the Huang–Rhys factor is 7.1. That makes the band 0.36 eV wide at half its height in the cold, and 0.40 eV at 300 K. The two states' parabolas cross 1.6 eV up, which is the classical barrier to capture without light. Any error in HSE06's gap passes into these energies. Stiff modes rule the phonons' mean energy, so the Huang–Rhys factor is a lower bound. In our tests in GaN, this method's emission peaks were 0.15 to 0.9 eV too low.", "With the Fermi level at the valence-band top, the formation energy is 6.91 eV at a charge of −2. By these runs that charge is never stable, and in a larger cell the defect may not keep it."]}, "run_times": {"this_property": ["Our DFT code, r²SCAN single point (36 atoms, 18 k-points): 19 s on 4 vCPUs (AMD EPYC).", "Our DFT code, r²SCAN single point (36 atoms, 80 k-points): 33 s on 16 vCPUs (Intel Xeon).", "Our DFT code, r²SCAN single point with band energies, 3 runs (36 atoms, 18 k-points): from 10 s (bands at 10 k-points) to 27 s (bands at 50 k-points) on 16 vCPUs, summing to 51 s.", "Our DFT code, HSE06 single point with band energies (36 atoms, 36 k-points, bands at 4 k-points): 7.5 min on 32 vCPUs (Intel Xeon).", "Our DFT code, r²SCAN single point with band energies (36 atoms, 36 k-points, bands at 4 k-points): 29 s on 16 vCPUs (Intel Xeon).", "Our DFT code, r²SCAN DFPT Γ-point phonons, permittivity and Born charges with their ground state (36 atoms, 32 k-points, further k-points of its own for the field's response): 3.0 min on 16 vCPUs (AMD EPYC).", "pydefect, finite-size charge corrections, 13 runs: 2 to 3 s each on 4 vCPUs, summing to 35 s.", "Its runs, timed or not, include those on the perfect crystal, and any on an element, but not those behind its hull of competing phases."]}}